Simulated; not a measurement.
{"formula": "BaMg2Ru2O7", "space_group": "I4/mmm", "property": "band gap", "method": {"name": "HSE06, without phonons or spin–orbit coupling", "program": "dft", "known_error": "In our tests HSE06 left no gap in two magnets that are measured to have one of about 1 eV or more."}, "notes": ["The calculation keeps the crystal's symmetry, so it could miss a gap that needs orbitals or charges to order, or atoms to pair.", "Spin–orbit coupling, which is left out, can open a gap in a partly filled 4d or 5d shell.", "The remaining notes are on the crystal's structure and ground state.", "Without a U, r²SCAN can turn an insulating oxide or halide with moments into a metal.", "r²SCAN can give a metal moments that are too large, or that the real one lacks, and can choose the wrong order."], "caution": "Some of these results are doubtful; see the notes after them.", "structure": {"cell": {"a": 4.04, "c": 16.833}, "sites": [["Ba", "2a", 0, 0, 0], ["Mg", "4d", 0, 0.5, 0.25], ["Ru", "4e", 0, 0, 0.3845], ["O", "2b", 0, 0, 0.5], ["O", "4e", 0, 0, 0.2654], ["O", "8g", 0, 0.5, 0.1229]], "relaxed_in": "r²SCAN", "starting_structure": "a calculated one from the Alexandria database"}, "values": {"band_gap_eV": 0.0}, "ground_state": {"method": "r²SCAN", "program": "dft", "energy_above_hull_meV_per_atom": 68, "band_gap_eV": 0.0, "magnetic_order": "antiferromagnetic", "kind_of_order_is_decided_in_this_method": false}, "notes_on_the_results": {"notes": ["HSE06's state is the lower of two that were found with the d or f orbitals filled differently, by 3 meV per atom.", "The remaining notes are on the crystal's structure and ground state.", "The magnetic order is undecided, since the lowest states are too close to rank with confidence.", "The ground state leaves out spin–orbit coupling, which is strong on Ru, and can change or remove the moments, and with them the order and any gap."]}, "run_times": {"this_property": ["HSE06 single point with band energies, 2 runs (24 atoms, 50 k-points, bands at 8 k-points, spin-polarised): 77 s to 5.1 min each on 16 vCPUs (Intel Xeon).", "PBEsol+U single point, 2 runs (24 atoms, 16 k-points, spin-polarised): 21 to 25 s each on 4 vCPUs (Intel Xeon).", "PBEsol+U search for the lowest filling of the orbitals (24 atoms, 16 k-points, spin-polarised, light settings): 17 min on 4 vCPUs (Intel Xeon).", "PBEsol+U single point, 2 runs (24 atoms, 16 k-points, spin-polarised): 42 to 62 s each on 4 vCPUs (Intel Xeon).", "Together these used 3.0 vCPU-hours."]}}